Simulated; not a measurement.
{"material": "amorphous Si₅₂Y₂₁Mg₁₇Al₁₀ oxynitride with 20% N", "nominal_atomic_percent": {"Al": 3.96, "Mg": 6.74, "N": 12.07, "O": 48.29, "Si": 20.61, "Y": 8.32}, "how_its_cells_were_made": "The learned potential PET-MAD-S 1.6 cooled 6 melts of about 100 atoms (starting temperature 3900 to 4300 K) at 85 to 94 K/ps, with its pressure corrected to DFT's, to 45% of their starting temperature, and then to 300 K in a few ps. VASP, in r²SCAN+rVV10 without spin, then relaxed each glass's atoms and volume at 0 K. Springs kept the hot anions from pairing. So fast a quench leaves more disorder than a real glass has, and the composition may really crystallise or unmix.", "cell": "Number 2 of 6. One cell's values scatter about the glass's.", "atoms_in_the_cell": {"Al": 4, "Mg": 7, "N": 12, "O": 47, "Si": 20, "Y": 8}, "structure": {"method": "A learned potential's quench, last relaxed in r²SCAN+rVV10 by our DFT code.", "cubic_cell_side_angstrom": 10.748, "positions_angstrom": {"Al": [[6.51, 7.17, 6.61], [0.88, 9.72, 3.43], [5.06, 5.56, 1.39], [10.1, 0.79, 1.55]], "Mg": [[10.24, 8.87, 0.09], [0.03, 4.21, 1.71], [9.83, 9.33, 6.28], [3.54, 0.61, 0.26], [5.38, 1.35, 2.91], [3.76, 4.6, 4.35], [7.68, 9.76, 8.75]], "N": [[6.41, 1.03, 4.82], [3.51, 9.34, 0.61], [1.88, 4.15, 4.75], [7.1, 6.21, 9.56], [5.19, 5.55, 3.18], [5.58, 7.35, 0.93], [7.84, 5.63, 6.56], [10.74, 5.1, 6.57], [3.41, 6.76, 4.87], [3.4, 9.21, 6.52], [5.93, 10.19, 1.73], [6.26, 7.35, 4.85]], "O": [[1.01, 9.44, 1.62], [9.8, 9.78, 8.36], [2.57, 10.34, 3.91], [6.43, 3.92, 8.34], [5.71, 8.78, 9.38], [1.63, 10.72, 8.77], [3.87, 1.91, 1.75], [6.97, 1.84, 1.53], [7.33, 0.38, 10.15], [2.32, 7.04, 1.51], [8.61, 10.5, 1.72], [2.36, 0.97, 6.04], [7.79, 4.28, 2.23], [7.72, 8.03, 7.65], [1.9, 3.73, 7.59], [0.19, 0.62, 3.08], [0.81, 9.62, 5.38], [10.41, 5.58, 3.11], [8.01, 9.57, 5.32], [1.36, 8.32, 10.07], [3.07, 6.17, 9.83], [9.87, 7.42, 5.92], [10.02, 7.22, 0.99], [4.36, 2.62, 4.32], [2.73, 2.45, 10.32], [7.0, 0.24, 7.39], [10.4, 1.6, 8.29], [9.09, 0.8, 6.04], [4.29, 0.5, 9.21], [9.7, 6.5, 8.47], [3.32, 4.65, 1.25], [7.9, 3.55, 10.39], [0.96, 5.04, 0.13], [6.38, 3.67, 5.65], [8.36, 7.24, 3.03], [8.5, 3.02, 7.18], [4.7, 8.42, 3.08], [4.82, 2.1, 6.99], [8.13, 8.31, 10.14], [10.46, 0.21, 10.61], [5.57, 4.46, 0.13], [1.51, 2.95, 1.98], [4.87, 7.09, 7.26], [0.13, 2.54, 5.88], [2.16, 6.96, 7.15], [9.55, 2.51, 1.39], [0.1, 8.06, 3.47]], "Si": [[3.52, 7.51, 6.4], [0.04, 0.16, 9.01], [5.43, 2.25, 5.49], [6.39, 7.65, 10.27], [2.04, 8.53, 0.79], [7.51, 0.27, 5.84], [4.86, 8.86, 1.49], [4.82, 7.03, 3.99], [9.49, 6.13, 6.77], [1.07, 3.89, 6.17], [2.35, 5.78, 0.46], [8.03, 3.08, 1.23], [2.38, 10.15, 5.57], [6.76, 4.6, 9.84], [8.32, 7.18, 8.93], [7.31, 4.09, 6.94], [2.85, 3.01, 1.08], [9.73, 2.01, 6.87], [7.22, 0.24, 1.0], [9.92, 7.05, 2.55]], "Y": [[3.45, 9.04, 8.89], [1.04, 6.46, 4.87], [1.88, 1.92, 3.99], [1.26, 5.68, 8.6], [2.76, 1.76, 8.05], [6.05, 1.56, 8.76], [7.12, 8.95, 3.5], [7.37, 5.49, 3.97]]}}, "density": {"method": "The volume that VASP's r²SCAN+rVV10 gave after the learned potential's quench.", "known_error": "It was 4% from the measured density (root mean square) in 45 oxide glasses and dense films.", "g_per_cm3": 3.3}, "thermal_conductivity": {"method": "Calculated by the harmonic theory of Allen and Feldman, in r²SCAN+rVV10 without spin, by our plane-wave PAW DFT code. That relaxed the cell's atoms again at its volume, to 0.003 eV/Å, and found its force constants by perturbation theory, at 500 eV and Γ. They were interpolated to 4×4×4 wavevectors, with the long-ranged forces of the Born charges. A mode's diffusivity sums its couplings to the others by the heat flux, and we gave that sum's delta function a Gaussian's standard deviation of 1.4 meV, which is four spacings of the lower half of the modes. The modes have Bose–Einstein statistics, and the structure is frozen at every temperature. Anharmonicity, the long free paths of sound waves, any electrons' heat and a film's interfaces are left out.", "known_error": "It usually reads low, and it failed its check on films. For about 55 bulk oxide glasses at room temperature, it gave a median 0.8 of the measured value, and 0.65 to 1.1 for eight in ten. About a quarter of those were measured as diffusivities, which we multiplied by our own heat capacities. For 19 oxide and nitride films the median was 0.8 too, but that range was 0.5 to 1.6, and it predicted the changes between one laboratory's films no better than assuming none. In–Zn and In–Ga–Zn oxides read 0.45 to 0.75, and no oxide of Hf or Zr could be checked. Other temperatures are nearly unchecked, and the cold values can be much lower still, as Si₃N₄'s was at 100 K.", "at_300_k_w_per_m_k": 0.879, "along_x_y_and_z_at_300_k_w_per_m_k": [0.816, 0.979, 0.842], "by_temperature_w_per_m_k": {"100 K": 0.418, "150 K": 0.597, "200 K": 0.724, "250 K": 0.813, "300 K": 0.879, "400 K": 0.966, "500 K": 1.02, "600 K": 1.05}}, "dielectric_response": {"method": "Perturbation theory in r²SCAN+rVV10 by our DFT code, on a shifted 2×2×2 mesh, with the ions' part from the harmonic modes at Γ. One soft mode can dominate that part in a cell.", "known_error": "These weren't themselves checked against measurements. In 356 oxide cells both constants were a median 2% above those of a method in VASP, whose static constant erred by about 25% against measured oxides. That one was 1.6 to 1.8 times too high for five of nine films with much La or Zr, and only 0.4 to 0.6 of the four highest measured constants, those of Nb₂O₅, SrTa₂O₆, LaLuO₃ and a bismuth borate.", "electronic_dielectric_constant": 3.06, "static_dielectric_constant": 10.3, "mean_born_charges_e": {"Al": 2.83, "Mg": 2.09, "N": -2.25, "O": -1.89, "Si": 3.07, "Y": 3.59}}, "run_times": ["r²SCAN+rVV10 relaxation, perturbation theory with a field and Allen–Feldman sums in our DFT code (98 atoms): 433 s on 16 vCPUs (AMD EPYC)."]}